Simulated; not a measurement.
{"series": "Competing phases: rutile TiO₂ with n times 1 Zn for Ti and 2 F for O, in the lowest arrangement found, stress-free", "what_changes": "the share", "about": "These values are gathered from the members' own records, and the series may have further members that aren't given here. A pair of members is compared in the methods that have both. The methods disagree on it if two put it in opposite orders, each by more than any stated margin, and it's otherwise too close to tell if one is within that margin. Signs are counted likewise. A percentage is null where the mean size is within the margin. Agreement between methods doesn't show that they're right.", "quantities": [{"quantity": "the anatase phase's energy over the rutile one's, in meV per formula unit", "methods_and_checks": [{"for": ["n = 0"], "about": "DFT in VASP at 0 K, in small ordered cells, from structures that the learned potential PET-MAD proposed. Each functional has its own relaxations, but for HSE06, which is on the r²SCAN+rVV10 structures. Of the checks against measurements that bear on such cells, r²SCAN+rVV10 passed none and missed 1, as the members' records say. Every method here puts undoped anatase, brookite and α-PbO₂-type TiO₂ below rutile, though all three are measured to lie above it."}, {"for": ["n = 1 in 16 formula units, Ti₁₅ZnO₃₀F₂", "n = 1 in 8 formula units, Ti₇ZnO₁₄F₂"], "about": "DFT in VASP at 0 K, in small ordered cells, from structures that the learned potential PET-MAD proposed. Each functional has its own relaxations, but for HSE06, which is on the r²SCAN+rVV10 structures. Of the checks against measurements that bear on such cells, r²SCAN+rVV10 passed none and missed 1, as the members' records say. A doped cell is one arrangement in one shape of cell, either of which can decide the sign of a change. Every method here puts undoped anatase, brookite and α-PbO₂-type TiO₂ below rutile, though all three are measured to lie above it."}], "members": [{"member": "n = 0", "r²SCAN+rVV10": -4.3, "PBEsol": -62.8, "LDA": -34.6, "HSE06": -91.3}, {"member": "n = 1 in 16 formula units, Ti₁₅ZnO₃₀F₂", "r²SCAN+rVV10": 26.3, "PBEsol": -33.7, "LDA": -4.6, "HSE06": -62.0}, {"member": "n = 1 in 8 formula units, Ti₇ZnO₁₄F₂", "r²SCAN+rVV10": 66.7, "PBEsol": 5.5, "LDA": 35.4, "HSE06": -15.9}], "agreement": {"margin": 1.5, "all methods": {"on_each_member's_sign": {"agree": 1, "disagree": 2}, "on_each_pair's_order": {"agree": 3, "disagree": 0}}, "PBEsol against r²SCAN+rVV10": {"on_each_member's_sign": {"agree": 2, "disagree": 1}, "on_each_pair's_order": {"agree": 3, "disagree": 0}, "mean_difference": -59.9, "mean_absolute_difference_as_percent_of_the_mean_size": 184.7, "mean_absolute_difference_in_changes_between_members_as_percent_of_their_mean_size": 3.8}, "LDA against r²SCAN+rVV10": {"on_each_member's_sign": {"agree": 2, "disagree": 1}, "on_each_pair's_order": {"agree": 3, "disagree": 0}, "mean_difference": -30.8, "mean_absolute_difference_as_percent_of_the_mean_size": 95.1, "mean_absolute_difference_in_changes_between_members_as_percent_of_their_mean_size": 1.4}, "HSE06 against r²SCAN+rVV10": {"on_each_member's_sign": {"agree": 1, "disagree": 2}, "on_each_pair's_order": {"agree": 3, "disagree": 0}, "mean_difference": -86.0, "mean_absolute_difference_as_percent_of_the_mean_size": 265.1, "mean_absolute_difference_in_changes_between_members_as_percent_of_their_mean_size": 8.0}}}, {"quantity": "the α-PbO₂-type phase's energy over the rutile one's, in meV per formula unit", "methods_and_checks": [{"for": ["n = 0"], "about": "DFT in VASP at 0 K, in small ordered cells, from structures that the learned potential PET-MAD proposed. Each functional has its own relaxations, but for HSE06, which is on the r²SCAN+rVV10 structures. Of the checks against measurements that bear on such cells, r²SCAN+rVV10 passed none and missed 1, as the members' records say. Every method here puts undoped anatase, brookite and α-PbO₂-type TiO₂ below rutile, though all three are measured to lie above it."}, {"for": ["n = 1 in 16 formula units, Ti₁₅ZnO₃₀F₂", "n = 1 in 8 formula units, Ti₇ZnO₁₄F₂"], "about": "DFT in VASP at 0 K, in small ordered cells, from structures that the learned potential PET-MAD proposed. Each functional has its own relaxations, but for HSE06, which is on the r²SCAN+rVV10 structures. Of the checks against measurements that bear on such cells, r²SCAN+rVV10 passed none and missed 1, as the members' records say. A doped cell is one arrangement in one shape of cell, either of which can decide the sign of a change. Every method here puts undoped anatase, brookite and α-PbO₂-type TiO₂ below rutile, though all three are measured to lie above it."}], "members": [{"member": "n = 0", "r²SCAN+rVV10": -26.6, "PBEsol": -22.4, "LDA": -28.5, "HSE06": -6.2}, {"member": "n = 1 in 16 formula units, Ti₁₅ZnO₃₀F₂", "r²SCAN+rVV10": -10.8, "PBEsol": -8.5, "LDA": -14.0, "HSE06": 5.0}, {"member": "n = 1 in 8 formula units, Ti₇ZnO₁₄F₂", "r²SCAN+rVV10": 4.9, "PBEsol": 8.1, "LDA": 4.0, "HSE06": 18.7}], "agreement": {"margin": 1.5, "all methods": {"on_each_member's_sign": {"agree": 2, "disagree": 1}, "on_each_pair's_order": {"agree": 3, "disagree": 0}}, "PBEsol against r²SCAN+rVV10": {"on_each_member's_sign": {"agree": 3, "disagree": 0}, "on_each_pair's_order": {"agree": 3, "disagree": 0}, "mean_difference": 3.23, "mean_absolute_difference_as_percent_of_the_mean_size": 22.9, "mean_absolute_difference_in_changes_between_members_as_percent_of_their_mean_size": 6.0}, "LDA against r²SCAN+rVV10": {"on_each_member's_sign": {"agree": 3, "disagree": 0}, "on_each_pair's_order": {"agree": 3, "disagree": 0}, "mean_difference": -2.0, "mean_absolute_difference_as_percent_of_the_mean_size": 14.2, "mean_absolute_difference_in_changes_between_members_as_percent_of_their_mean_size": 7.3}, "HSE06 against r²SCAN+rVV10": {"on_each_member's_sign": {"agree": 2, "disagree": 1}, "on_each_pair's_order": {"agree": 3, "disagree": 0}, "mean_difference": 16.7, "mean_absolute_difference_as_percent_of_the_mean_size": 118.2, "mean_absolute_difference_in_changes_between_members_as_percent_of_their_mean_size": 21.0}}}]}